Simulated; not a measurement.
{"material": "amorphous SiO₂/largely crystalline HfO₂ with an oxide layer of 75% La and 25% Mg", "family": "dipole layers between amorphous silica and largely crystalline hafnia", "design": {"dopant": "La", "codopant": "Mg", "share": 25}, "added_cations_1e14_per_cm2": {"La": 5.44, "Mg": 1.81}, "method": "Learned potentials made this structure. NEP89 quenched the two films, and PET-MAD relaxed them, and then, with every mass set to 25 u, melted the middle of the stack at 5000 K, held it at 3200 K for 4.5 ps, cooled it to 1400 K in 9 ps and then to 100 K, and relaxed it. r²SCAN at 500 eV (PAW, Γ point, dipole correction) then relaxed it for up to 12 steps, towards 0.12 eV/Å. Atoms tagged 0 stayed where the potentials put them, and those tagged 2 moved as one body. The undoped stacks' and crystalline oxides' values were calculated beforehand in the DFT code, with the same PAW files. A threshold shift is the vacuum step of a blank, which is the same stack with a layer of HfO₂, less this stack's.", "check_against_measurements": "This method missed its check: for six elements, differences between mean shifts were 0.32 V off, where 0.25 was allowed and predicting no change gives 0.44. That supports a large change's direction, and not its size. The other quantities are unchecked.", "limits": "There is no silicon channel, gate metal or fixed charge, and the layer was put at the interface by hand. The potentials have no explicit long-range electrostatics. PET-MAD's energies favour large dipoles more than r²SCAN's do, so it probably exaggerates differences between layers. The slab's free faces can set its gap. The melt's height is fixed by an assumed volume for each oxide, which the added thickness mostly repeats.", "note": "This is one small glass. Its step scatters from glass to glass by 0.6 to 1.2 V, depending on the layer, so only the mean of many is a prediction. A state's shares are as the DFT code divides it among the atoms, and another division would give other shares.", "zero_of_the_shifts": "The blank only adds HfO₂ to HfO₂, which should shift nothing, yet its vacuum step lies 0.26 ± 0.05 V from that of the stack with no layer, for an unknown cause. So the zero of these shifts is unsure by about that much, and those from the blank were mostly more negative than the measured ones.", "threshold_shift_of_all_cells_V": {"mean": -0.544, "standard_error": 0.069, "cells": 126, "mean_from_the_stack_with_no_layer": -0.279}, "r2SCAN": {"vacuum_step_hafnia_less_silica_eV": -1.042, "slab_gap_eV": 4.266, "highest_filled_state_shares": {"O": 0.94, "Si": 0.01, "Hf": 0.02, "Mg": 0.0, "La": 0.03}, "lowest_empty_state_shares": {"O": 0.4, "Si": 0.0, "Hf": 0.6, "Mg": 0.0, "La": 0.0}, "threshold_shift_V": 0.074, "largest_force_left_eV_per_angstrom": 0.032, "dopants": {"La": {"effective_coordination_number": 5.43, "oxygen_bond_angstrom": 2.421, "share_of_its_oxygens_on_Si": 0.43, "share_of_its_oxygens_on_Hf": 0.61}, "Mg": {"effective_coordination_number": 4.39, "oxygen_bond_angstrom": 2.018, "share_of_its_oxygens_on_Si": 0.38, "share_of_its_oxygens_on_Hf": 0.5}}, "Si_O_Si_bridges": 43, "oxygens_on_one_Si": 10, "O_O_bonds": 0}, "structure_from_the_learned_potentials": {"cell_angstrom": [10.5, 10.5, 29.0], "elements": "O O O Si O O Si O O Si Si Si O O Si Si O Si O Si O Si Si Si O O Si O Si O O O Si Si O O Si O O Si O O Si O O O O O O O O O O Si O Si Si O O Si O O O O O O O O Si O O O O Hf Hf O O O O O O O O Hf Hf O O Hf O O O Hf O O O O Hf Hf O O O O Hf O Hf O O O Hf O Hf Hf O O O O O Hf Hf Hf O O O Hf Hf O O Hf O Hf O O O Hf O Hf O O O O Hf O Hf O O Mg O O La O O O O La Mg O La La La O La O O", "tags": "0110111100111100010000100000110111010111101111010000110011100111100010102121122122212112121111111122221112222122121112211221221112222211211222111111111111111111111", "positions_angstrom": [[9.99, 1.163, 5.412], [8.665, 1.799, 9.655], [4.938, 5.544, 14.435], [6.334, 0.602, 7.202], [10.26, 8.328, 9.411], [0.532, 1.492, 13.525], [10.238, 2.898, 13.476], [3.539, 7.788, 10.598], [8.33, 4.993, 7.905], [7.31, 4.896, 9.169], [1.136, 2.802, 8.863], [4.701, 8.809, 9.944], [8.613, 9.984, 10.604], [1.657, 6.016, 11.098], [10.016, 8.405, 7.793], [2.273, 7.023, 7.022], [2.165, 5.665, 6.124], [6.984, 7.246, 11.115], [5.89, 4.426, 8.488], [10.462, 2.546, 6.202], [2.137, 4.033, 8.194], [7.879, 7.685, 5.979], [4.047, 3.922, 11.414], [8.198, 4.75, 6.288], [9.816, 9.944, 7.292], [5.176, 10.099, 6.65], [4.969, 8.501, 6.872], [7.59, 0.715, 6.184], [9.195, 2.998, 10.583], [6.874, 6.305, 9.816], [8.616, 7.689, 7.417], [4.099, 2.438, 10.802], [1.667, 5.252, 12.611], [9.573, 8.727, 10.85], [2.608, 6.528, 8.547], [8.059, 4.144, 10.381], [9.007, 10.452, 5.967], [2.848, 4.098, 12.487], [3.969, 5.138, 10.353], [7.626, 0.583, 9.979], [2.664, 0.56, 12.002], [3.49, 7.952, 6.428], [6.094, 5.196, 13.312], [8.546, 7.566, 11.36], [0.199, 3.397, 10.074], [6.733, 6.33, 16.255], [8.546, 9.016, 5.215], [9.72, 3.209, 14.982], [6.987, 0.029, 8.567], [0.841, 7.789, 7.072], [8.214, 6.169, 5.445], [1.482, 3.083, 5.841], [0.074, 9.101, 12.058], [5.148, 6.398, 15.85], [6.249, 7.796, 6.134], [5.566, 3.624, 7.09], [2.905, 6.333, 10.097], [6.462, 6.506, 12.462], [2.07, 1.604, 9.476], [2.477, 4.132, 6.609], [10.492, 2.224, 7.784], [9.139, 2.67, 12.196], [6.054, 8.55, 10.804], [4.069, 10.31, 9.933], [5.421, 4.082, 12.284], [5.664, 2.043, 7.402], [4.088, 3.887, 6.461], [4.992, 8.235, 8.461], [3.193, 1.068, 10.587], [6.736, 4.058, 6.041], [1.909, 6.449, 13.617], [9.41, 3.754, 5.858], [3.564, 0.444, 21.771], [9.249, 0.46, 19.544], [2.151, 5.701, 22.256], [10.458, 6.702, 16.77], [2.693, 9.169, 20.123], [8.772, 2.202, 23.735], [8.774, 9.198, 23.736], [2.247, 5.666, 20.126], [1.036, 0.451, 21.97], [6.287, 3.952, 21.971], [0.714, 9.202, 23.782], [6.306, 5.906, 18.435], [10.068, 0.45, 23.363], [4.632, 9.04, 13.278], [2.192, 7.347, 18.116], [2.152, 9.201, 22.256], [2.524, 2.205, 20.141], [8.773, 5.702, 23.738], [7.592, 2.266, 20.081], [8.919, 3.968, 19.563], [6.539, 9.613, 16.302], [10.094, 5.826, 19.71], [7.579, 5.739, 20.13], [4.701, 1.225, 14.469], [3.458, 7.305, 19.638], [6.468, 2.076, 18.35], [8.815, 7.445, 21.778], [3.522, 9.198, 23.729], [8.816, 0.446, 21.78], [0.713, 2.202, 23.784], [8.25, 0.246, 16.04], [2.269, 0.415, 17.831], [0.937, 5.736, 18.207], [6.288, 0.453, 21.97], [3.562, 3.948, 21.772], [1.034, 3.951, 21.968], [4.815, 7.451, 23.357], [8.172, 0.682, 14.101], [7.404, 9.202, 22.263], [2.15, 2.202, 22.255], [7.736, 7.502, 18.206], [5.961, 2.201, 23.784], [4.775, 5.502, 19.706], [4.605, 2.812, 18.39], [9.927, 4.23, 17.726], [4.815, 0.45, 23.356], [10.068, 3.95, 23.362], [4.591, 9.701, 15.014], [2.2, 4.162, 17.97], [1.037, 7.45, 21.97], [6.288, 7.452, 21.972], [3.419, 3.978, 19.581], [4.815, 3.95, 23.357], [5.962, 5.7, 23.785], [7.719, 0.387, 18.238], [6.499, 9.207, 18.328], [4.642, 5.401, 17.047], [7.402, 2.202, 22.262], [3.52, 2.199, 23.726], [3.522, 5.702, 23.727], [0.715, 5.7, 23.782], [10.067, 7.45, 23.362], [9.914, 0.543, 17.34], [8.991, 7.553, 19.747], [3.564, 7.446, 21.771], [7.61, 9.195, 20.153], [10.155, 9.135, 19.316], [8.812, 3.949, 21.78], [7.403, 5.702, 22.264], [5.962, 9.203, 23.784], [3.306, 0.462, 19.46], [6.81, 1.975, 16.412], [5.158, 7.794, 18.706], [2.498, 1.251, 13.913], [2.542, 9.865, 14.873], [5.216, 0.266, 18.847], [4.389, 3.214, 15.907], [6.579, 1.064, 11.067], [9.692, 9.474, 15.299], [4.436, 7.814, 15.824], [0.382, 4.334, 12.964], [0.83, 2.347, 17.073], [9.875, 10.336, 13.503], [7.288, 4.078, 18.181], [2.411, 8.576, 12.793], [8.816, 5.2, 15.844], [6.626, 1.923, 13.11], [2.424, 2.585, 15.401], [0.907, 9.064, 16.811], [7.25, 4.368, 14.027], [10.102, 2.258, 19.52]]}, "structure_after_r2SCAN": {"cell_angstrom": [10.5, 10.5, 29.0], "elements": "O O O Si O O Si O O Si Si Si O O Si Si O Si O Si O Si Si Si O O Si O Si O O O Si Si O O Si O O Si O O Si O O O O O O O O O O Si O Si Si O O Si O O O O O O O O Si O O O O Hf Hf O O O O O O O O Hf Hf O O Hf O O O Hf O O O O Hf Hf O O O O Hf O Hf O O O Hf O Hf Hf O O O O O Hf Hf Hf O O O Hf Hf O O Hf O Hf O O O Hf O Hf O O O O Hf O Hf O O Mg O O La O O O O La Mg O La La La O La O O", "tags": "0110111100111100010000100000110111010111101111010000110011100111100010102121122122212112121111111122221112222122121112211221221112222211211222111111111111111111111", "positions_angstrom": [[9.99, 1.163, 5.412], [8.637, 1.85, 9.582], [4.878, 5.591, 14.225], [6.334, 0.602, 7.202], [10.281, 8.331, 9.393], [0.505, 1.522, 13.397], [10.218, 2.926, 13.384], [3.59, 7.806, 10.589], [8.33, 4.993, 7.905], [7.31, 4.896, 9.169], [1.136, 2.808, 8.842], [4.725, 8.849, 9.924], [8.674, 10.052, 10.589], [1.691, 6.081, 11.108], [10.016, 8.405, 7.793], [2.273, 7.023, 7.022], [2.165, 5.665, 6.124], [7.0, 7.31, 11.026], [5.89, 4.426, 8.488], [10.462, 2.546, 6.202], [2.137, 4.033, 8.194], [7.879, 7.685, 5.979], [4.038, 3.922, 11.319], [8.198, 4.75, 6.288], [9.816, 9.944, 7.292], [5.176, 10.099, 6.65], [4.969, 8.501, 6.872], [7.59, 0.715, 6.184], [9.191, 3.022, 10.531], [6.887, 6.339, 9.754], [8.616, 7.689, 7.417], [4.077, 2.44, 10.722], [1.687, 5.252, 12.586], [9.591, 8.757, 10.81], [2.608, 6.528, 8.547], [8.068, 4.187, 10.386], [9.007, 10.452, 5.967], [2.852, 4.089, 12.408], [3.959, 5.146, 10.278], [7.635, 0.616, 9.96], [2.609, 0.538, 11.882], [3.49, 7.952, 6.428], [6.076, 5.265, 13.148], [8.557, 7.606, 11.31], [0.206, 3.412, 10.05], [6.68, 6.493, 15.963], [8.546, 9.016, 5.215], [9.651, 3.227, 14.869], [6.987, 0.029, 8.567], [0.841, 7.789, 7.072], [8.214, 6.169, 5.445], [1.482, 3.083, 5.841], [0.121, 9.086, 11.997], [5.089, 6.519, 15.597], [6.249, 7.796, 6.134], [5.566, 3.624, 7.09], [2.928, 6.369, 10.086], [6.416, 6.608, 12.359], [2.06, 1.588, 9.397], [2.477, 4.132, 6.609], [10.492, 2.224, 7.784], [9.119, 2.696, 12.128], [6.114, 8.638, 10.725], [4.082, 10.335, 9.846], [5.434, 4.131, 12.133], [5.664, 2.043, 7.402], [4.088, 3.887, 6.461], [4.992, 8.235, 8.461], [3.181, 1.064, 10.502], [6.736, 4.058, 6.041], [1.951, 6.398, 13.643], [9.41, 3.754, 5.858], [3.541, 0.628, 21.455], [9.208, 0.619, 19.258], [2.129, 5.885, 21.94], [10.395, 6.88, 16.563], [2.683, 9.354, 19.806], [8.75, 2.386, 23.42], [8.752, 9.382, 23.421], [2.221, 5.838, 19.809], [1.014, 0.635, 21.655], [6.265, 4.136, 21.655], [0.692, 9.386, 23.467], [6.278, 6.076, 18.156], [10.046, 0.634, 23.047], [4.631, 9.184, 13.082], [2.183, 7.501, 17.813], [2.13, 9.385, 21.94], [2.502, 2.399, 19.833], [8.751, 5.886, 23.422], [7.552, 2.444, 19.766], [8.889, 4.14, 19.273], [6.496, 9.739, 16.033], [10.084, 6.004, 19.442], [7.56, 5.908, 19.825], [4.592, 1.361, 14.284], [3.438, 7.486, 19.333], [6.459, 2.251, 18.005], [8.793, 7.629, 21.463], [3.5, 9.382, 23.413], [8.794, 0.63, 21.464], [0.691, 2.386, 23.468], [8.258, 0.322, 15.797], [2.272, 0.61, 17.548], [0.927, 5.891, 17.933], [6.266, 0.637, 21.655], [3.54, 4.132, 21.457], [1.012, 4.135, 21.652], [4.793, 7.635, 23.042], [8.163, 0.714, 13.869], [7.381, 9.386, 21.948], [2.128, 2.386, 21.94], [7.701, 7.67, 17.916], [5.939, 2.385, 23.468], [4.759, 5.692, 19.441], [4.602, 2.984, 18.114], [9.929, 4.404, 17.481], [4.793, 0.634, 23.04], [10.046, 4.134, 23.046], [4.593, 9.833, 14.815], [2.211, 4.326, 17.642], [1.015, 7.634, 21.654], [6.266, 7.636, 21.657], [3.411, 4.163, 19.273], [4.793, 4.134, 23.041], [5.94, 5.884, 23.469], [7.686, 0.557, 17.936], [6.467, 9.375, 18.062], [4.607, 5.558, 16.822], [7.38, 2.386, 21.947], [3.498, 2.383, 23.41], [3.5, 5.886, 23.412], [0.693, 5.884, 23.467], [10.045, 7.634, 23.046], [9.896, 0.659, 17.108], [8.981, 7.714, 19.435], [3.542, 7.63, 21.455], [7.599, 9.38, 19.846], [10.146, 9.298, 19.064], [8.79, 4.133, 21.464], [7.38, 5.886, 21.949], [5.94, 9.387, 23.468], [3.304, 0.657, 19.169], [6.762, 2.112, 16.076], [5.123, 7.968, 18.393], [2.467, 1.296, 13.739], [2.525, 9.92, 14.705], [5.199, 0.444, 18.541], [4.207, 3.387, 15.674], [6.585, 1.11, 11.03], [9.653, 9.533, 15.099], [4.357, 7.917, 15.532], [0.373, 4.36, 12.884], [0.766, 2.496, 16.849], [9.862, 10.386, 13.306], [7.29, 4.259, 17.855], [2.412, 8.539, 12.747], [8.777, 5.352, 15.612], [6.603, 2.027, 13.064], [2.285, 2.718, 15.132], [0.913, 9.218, 16.607], [7.258, 4.478, 13.853], [10.057, 2.419, 19.246]]}, "run_times": ["melt and quench of 2 cells with the learned potential PET-MAD, 64 runs (163 atoms): 2,056 to 5,463 s each on 4 vCPUs (AMD EPYC, Intel Xeon).", "r²SCAN relaxation, 126 runs (163 atoms): 130 to 1,142 s each on 16 vCPUs (AMD EPYC, Intel Xeon).", "HSE06 single point, 4 runs (163 atoms): 418 to 1,018 s each on 16 vCPUs (AMD EPYC, Intel Xeon)."]}